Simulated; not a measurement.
{"formula": "MoRh4", "space_group": "I4/m", "property": "orbital make-up of the electronic states", "method": {"name": "r²SCAN, with Löwdin's projections of the states", "program": "our DFT code", "known_error": "In our tests on 61 crystals, our DFT code and VASP agreed within 0.05 eV on a centre and 1 point on a share nine times in ten, but another choice of orbitals often changes a share by 10 to 60% of itself, and typically moves a centre by 0.1 eV, or by 0.3 for an early metal's d and 0.7 for a metal's p."}, "notes": ["Our DFT code projects the states on free atoms' orbitals, made orthogonal by Löwdin's method, and our own script averages over energy, so counts and shares are approximate.", "A shell's centre is the mean energy of the middle 80% of its filled states, over all its element's atoms, and its marks are the means around their 10% and 90% points. Its count includes its share of the bonds, so a formally empty shell has one too.", "Energies are from the Fermi level, and states are counted down to −12 eV, or −17 for Mo 4d. A shell may have gaps between its marks, so its centre is a mean and needn't be a level. Weight in a distant band can pull a mark far out, and the centre too.", "Densities of states are of both spins, and are converged to about 5%, except beside narrow peaks and in dips. Those at the Fermi level are averaged over about 0.1 eV, so beside a steep edge they take in its tail.", "The rest of the states lies in shells that aren't named, such as most elements' outer s, or in no orbital, as between the atoms. Most metals' empty p shells aren't projected on, so their neighbours' counts and shares take in part of that weight."], "values": {"filled_shells": {"Mo 4d": {"electrons_per_atom": 5.0, "centre_eV": -3.11, "lower_mark_eV": -5.6, "upper_mark_eV": -0.6}, "Rh 4d": {"electrons_per_atom": 8.2, "centre_eV": -3.14, "lower_mark_eV": -5.4, "upper_mark_eV": -0.9}}, "states_at_the_fermi_level_per_eV_per_atom": 1.12, "mean_states_per_eV_per_atom_in_ranges_from_the_fermi_level": {"−1.5 to 0 eV": 1.17, "−0.3 to 0 eV": 1.09, "0 to 0.3 eV": 1.15, "0 to 1.5 eV": 0.87}, "shares_at_the_fermi_level_percent": {"Rh 4d": 73, "Mo 4d": 20, "the rest": 7}, "states_at_the_fermi_level_per_eV_per_atom_of_its_element": {"Mo 4d": 1.12, "Rh 4d": 1.02}}, "structure": {"cell": {"a": 6.045, "c": 3.836}, "sites": [["Mo", "2a", 0, 0, 0], ["Rh", "8h", 0.2024, 0.3962, 0]], "relaxed_in": "r²SCAN", "starting_structure": "a calculated one from the Alexandria database"}, "ground_state": {"method": "r²SCAN", "program": "our DFT code", "energy_above_hull_meV_per_atom": 76, "magnetic_order": "none"}, "notes_on_the_results": {"notes": ["Within 1.5 eV of the Fermi level the density of states, per eV and atom and averaged over about 0.1 eV, is highest (1.68) at −1.25 eV. Within 1.5 eV of the Fermi level it is lowest (0.57) at +1.30 eV."]}, "run_times": {"this_property": ["Our DFT code, r²SCAN single point with density of states (5 atoms, 11×11×11 k-mesh, 20×20×20 k-mesh for the density of states): 16 s on 16 vCPUs (AMD EPYC)."]}}